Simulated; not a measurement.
{"formula": "YZnGa", "space_group": "P6_3/mmc", "property": "shifts of the vibrations at Γ with pressure", "method": {"name": "harmonic modes at Γ, from force constants by perturbation theory in r²SCAN, in cells with 2% less and more volume, with the shape and atoms relaxed", "program": "The DFT code, with our own scripts for the modes and their slopes", "known_error": "In our only test on a metal, Sb, the slope was nearly twice the measured one, while in 14 insulators without moments, half of 62 measured slopes, all under 10 cm⁻¹ per GPa, were met within 0.4."}, "notes": ["A Grüneisen parameter is −d ln ν/d ln V, and a slope is that times the frequency over the bulk modulus, both at zero pressure and 0 K.", "A line whose frequency is imaginary or zero is given no shift.", "In our tests, two codes' Grüneisen parameters differed by up to 0.15 for lines above 170 cm⁻¹, and mostly by up to 0.4 for those from 90 to 150, and none under 90 was compared. For a line near 90 cm⁻¹ that pressure softens fast, they were −5.9 and −4.4.", "A negative frequency is an imaginary one.", "The k-points can move a metal's low modes far: in our tests a denser mesh raised one by half in one metal, and made a large imaginary one real in another.", "The remaining notes are on the crystal's structure and ground state.", "A real form can lie above another if it is made at high pressure or temperature. DFT can also misrank two forms, as r²SCAN puts rutile above anatase, and hcp Co above bcc."], "caution": "Some of these results are doubtful; see the notes after them.", "structure": {"cell": {"a": 4.344, "c": 7.376}, "sites": [["Y", "2a", 0, 0, 0], ["Zn", "2c", "1/3", "2/3", 0.25], ["Ga", "2d", "1/3", "2/3", 0.75]], "relaxed_in": "r²SCAN", "starting_structure": "a calculated one from the Materials Project"}, "values": {"highest_mode_slope_cm-1_per_GPa": null, "highest_mode_gruneisen_parameter": null, "least_gruneisen_parameter_of_modes_from_50_cm-1": null, "modes": [{"frequency_cm-1": -102, "symmetry": "A2u", "allowed_in": "infrared", "gruneisen_parameter": null, "slope_cm-1_per_GPa": null, "kinetic_energy_and_motion": "Zn 50%, Ga 50%"}, {"frequency_cm-1": 87, "symmetry": "B1g", "allowed_in": "neither Raman nor infrared", "gruneisen_parameter": null, "slope_cm-1_per_GPa": null, "kinetic_energy_and_motion": "Zn 97%"}, {"frequency_cm-1": 105, "symmetry": "E2g", "allowed_in": "Raman", "gruneisen_parameter": null, "slope_cm-1_per_GPa": null, "kinetic_energy_and_motion": "Zn 51%, Ga 49%"}, {"frequency_cm-1": 109, "symmetry": "B1g", "allowed_in": "neither Raman nor infrared", "gruneisen_parameter": null, "slope_cm-1_per_GPa": null, "kinetic_energy_and_motion": "Ga 97%"}, {"frequency_cm-1": 139, "symmetry": "E2u", "allowed_in": "neither Raman nor infrared", "gruneisen_parameter": null, "slope_cm-1_per_GPa": null, "kinetic_energy_and_motion": "Y 100%"}, {"frequency_cm-1": 142, "symmetry": "A2u", "allowed_in": "infrared", "gruneisen_parameter": null, "slope_cm-1_per_GPa": null, "kinetic_energy_and_motion": "Y 60%, Zn 20%, Ga 19%"}, {"frequency_cm-1": 163, "symmetry": "E1u", "allowed_in": "infrared", "gruneisen_parameter": null, "slope_cm-1_per_GPa": null, "kinetic_energy_and_motion": "Y 60%, Zn 22%, Ga 18%"}, {"frequency_cm-1": 186, "symmetry": "B2u", "allowed_in": "neither Raman nor infrared", "gruneisen_parameter": null, "slope_cm-1_per_GPa": null, "kinetic_energy_and_motion": "Y 100%"}, {"frequency_cm-1": 220, "symmetry": "E1u", "allowed_in": "infrared", "gruneisen_parameter": null, "slope_cm-1_per_GPa": null, "kinetic_energy_and_motion": "Ga 51%, Zn 49%"}, {"frequency_cm-1": 226, "symmetry": "E2g", "allowed_in": "Raman", "gruneisen_parameter": null, "slope_cm-1_per_GPa": null, "kinetic_energy_and_motion": "Ga 51%, Zn 49%"}], "bulk_modulus_GPa": 77, "percent_change_of_axes_for_1_percent_of_volume": {"a": 0.22, "c": 0.55}}, "ground_state": {"method": "r²SCAN", "program": "dft", "energy_above_hull_meV_per_atom": 24, "magnetic_order": "none"}, "notes_on_the_results": {"notes": ["If it's really a metal, free electrons largely hide the infrared lines.", "An imaginary frequency means that in r²SCAN the crystal would distort along that vibration. Moving the atoms along the vibration at 102i cm⁻¹ would lower the space group to P6_3mc.", "No shift counts as a value, since the structure is unstable as calculated.", "Its harmonic spectrum, by frozen waves, has a mode of 98i cm⁻¹ at Γ, so the crystal may distort at 0 K, and all of this is for the undistorted structure.", "The remaining notes are on the crystal's structure and ground state.", "The crystal lies 24 meV per atom above another structure of this formula, one built by analogy with a form of ErZnGa, in space group P6_3mc."]}, "run_times": {"this_property": ["r²SCAN relaxation in a fixed cell, 5 runs (6 atoms, 1,008 k-points, 1 step): 5 to 9 s each on 16 vCPUs (AMD EPYC), summing to 33 s.", "r²SCAN DFPT Γ-point phonons with their ground state, 3 runs (6 atoms, 1,008 k-points): 87 s to 2.9 min each on 16 vCPUs (AMD EPYC), summing to 6.2 min.", "Together these used 1.8 vCPU-hours."]}}